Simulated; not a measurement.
{"formula": "Zr3N2S", "space_group": "P6_3/mmc", "property": "optical response and colour of a metal", "method": {"name": "r²SCAN", "program": "dft", "known_error": "In our tests on 21 metals, its reflectance near 633 nm missed the measured one by 4 percentage points in the median, but by 19 to 28 in copper, TiN and AuAl₂, and in an earlier test by 38 in VN."}, "notes": ["The spectrum is that of independent particles, without local fields or spin–orbit coupling. The free electrons' damping isn't calculated, but taken as 0.1 eV. The transitions between bands are smeared by 0.1 eV, and their lifetimes, which would smooth peaks and dips, are left out.", "A reflectance is a flat surface's at normal incidence, and the colour is that of its mirror reflection in daylight. They and ε are means over polarisations. The film is free-standing and has that mean ε, and the sunlight is AM1.5G. The sphere is far smaller than the wavelength, and a value for a range is a mean over photon energy.", "The lowest plasmon is taken as the first energy at which ε₁ rises through zero with an ε₂ under 2, or under 5 if that zero is sharp. The strongest peak of energy loss can lie far higher. Over 8 eV ε₁ often grazes zero, so the plasmon can be many eV wide, and another zero could have counted. Its energy hasn't been tested against measurement."], "values": {"unscreened_plasma_energy_of_free_electrons_eV": 3.19, "polarisation_of_plasmon_and_onset": "none, as they are those of the mean ε", "lowest_plasmon_eV": 15.61, "interband_onset_eV": null, "reflectance_percent": {"450 nm": 67, "550 nm": 75, "633 nm": 73, "650 nm": 72}, "permittivity_at_633_nm": {"ε1": -16, "ε2": 25}, "interband_ε2": {"0.5 eV": 74, "0.75 eV": 65, "1 eV": 61, "1.25 eV": 50, "1.5 eV": 38, "2 eV": 24, "3 eV": 4.7, "5 eV": 4.3}, "plasmonic_quality_−ε1/ε2_at_633_nm": 0.65, "colour_CIELAB": {"L*": 89, "a*": -2, "b*": 6, "C*": 6}, "sunlight_absorbed_by_an_opaque_piece_percent": 31, "daylight_through_a_10_nm_film_percent": 24, "width_of_hyperbolic_range_eV": 0.0, "absorption_of_a_small_sphere_in_water_um2_per_um3": {"400 to 700 nm": 24, "700 to 1350 nm": 3.4}, "mean_interband_ε2_from_800_to_2500_nm": 57}, "structure": {"cell": {"a": 3.292, "c": 17.681}, "sites": [["Zr", "2a", 0, 0, 0], ["Zr", "4f", "1/3", "2/3", 0.1472], ["N", "4f", "1/3", "2/3", 0.5719], ["S", "2b", 0, 0, 0.25]], "relaxed_in": "r²SCAN", "starting_structure": "a calculated one from the Open Quantum Materials Database"}, "ground_state": {"method": "r²SCAN", "program": "dft", "energy_above_hull_meV_per_atom": 77, "magnetic_order": "none"}, "notes_on_the_results": {"notes": ["The free electrons' plasma energy is 3.19 eV (3.1 across c and 3.3 along c). The mean ε₁ first rises through zero at 0.38 eV, but with an ε₂ of 92 that is too damped to count as a plasmon. The lowest zero that is sharp, or has little loss, is the plasmon at 15.61 eV.", "The mean ε₂ of the transitions between bands is already over 1 at 0.3 eV, the lowest energy that is looked at, so no onset is given. A clear window, in which it stays under 1 just above the plasmon, is looked for only where the plasmon lies under 5 eV.", "At 633 nm, by axis, ε is −21 + 20i across c and −6.7 + 34i along c. Depending on the polarisation, it reflects 76% across c and 65% along c, a contrast of 11 points.", "Between 0.5 and 5 eV, a small sphere of it in water absorbs with its most prominent peak at 3.17 eV, where its cross-section for each volume is 79 μm² per μm³ and ε is −3.2 + 3.5i. The sphere's plasmon needs ε₁ near −3.5 and a small ε₂.", "From 0.37 eV to 1.15 eV, ε₁ is negative for one polarisation and positive for another, and that is the widest of several such stretches. But to count as hyperbolic it has to be larger in size than ε₂ in both, and no such range is 0.05 eV wide. Within that stretch it comes nearest at 0.78 eV, where ε is 23 + 65i across c and −23 + 65i along c."]}, "run_times": {"this_property": ["r²SCAN single point with independent-particle optics (12 atoms, 507 k-points, 136 bands, k·p interpolation between the k-points): 77 s on 4 vCPUs (Intel Xeon)."]}}